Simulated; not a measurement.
{"formula": "Tl2CuF8", "space_group": "C2/m", "property": "altermagnetism and spin splitting", "method": {"name": "r²SCAN+U (U = 3 eV on Cu)", "program": "dft", "known_error": "Its classing of a given order agreed with a second analysis for all 137 antiferromagnets in our tests, so it is as sure as the calculated order and structure."}, "notes": ["The values leave out spin–orbit coupling.", "The remaining notes are on the crystal's structure and ground state.", "In our tests on five chlorides and bromides, the gap in r²SCAN with a U was up to 1.5 eV too narrow. We have tested no fluoride, whose gap may be several eV too narrow.", "r²SCAN+U can choose the wrong magnetic order, or give one to a crystal that really has none.", "Where Cu is beyond divalent, the gap and the moments can be false: r²SCAN with a U gave both to LaCuO₃, whose films are paramagnetic metals (Wang et al., arXiv:2504.07369, 2025)."], "values": {"is_altermagnet": false, "largest_spin_moment_within_a_sphere_μB": 0.81}, "structure": {"cell": {"a": 9.128, "b": 6.887, "c": 4.775, "beta": 105.59}, "sites": [["Tl", "4i", 0.3235, 0, 0.5979], ["Cu", "2a", 0, 0, 0], ["F", "4i", 0.1242, 0, 0.75], ["F", "4i", 0.4273, 0, 0.2215], ["F", "8j", 0.152, 0.1947, 0.2622]], "relaxed_in": "r²SCAN+U (U = 3 eV on Cu)", "starting_structure": "a calculated one from the Alexandria database"}, "ground_state": {"method": "r²SCAN+U", "program": "dft", "energy_above_hull_meV_per_atom": 19, "magnetic_order": "antiferromagnetic"}, "notes_on_the_results": {"notes": ["In the calculated order, spins are opposed in all of the Cu–Cu pairs at 4.78 Å and in all at 5.72 Å. The real crystal's pattern can be another.", "It isn't an altermagnet, since a translation takes one spin's atoms to the other's, which makes the two spins' bands the same at every k-point. None of the orders that were searched is one."]}}